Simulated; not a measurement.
{"formula": "CaHfIr2", "space_group": "P4/mmm", "property": "Mössbauer parameters", "of": {"nucleus": "193Ir"}, "method": {"name": "r²SCAN", "program": "dft", "known_error": "These runs use's own PAW data, which differ from the ground state's."}, "notes": ["Spin–orbit coupling is left out, which can move the gradients at and beside Hf and Ir. In our tests it moved some heavy elements' by next to nothing, and Bi's in Bi₂Se₃ by over half."], "values": {"sites": {"Ir": {"isomer_shift_mm_per_s": 1.15, "quadrupole_splitting_mm_per_s": 1.64, "Vzz_1e21_V_per_m2": 10.6, "asymmetry": 0, "Vzz_axis": "along c"}}}, "structure": {"cell": {"a": 3.218, "c": 7.161}, "sites": [["Ca", "1a", 0, 0, 0], ["Hf", "1b", 0, 0, 0.5], ["Ir", "2h", 0.5, 0.5, 0.2833]], "relaxed_in": "r²SCAN", "starting_structure": "a calculated one from the Open Quantum Materials Database"}, "ground_state": {"method": "r²SCAN", "program": "dft", "energy_above_hull_meV_per_atom": 0, "magnetic_order": "none"}, "notes_on_the_results": {"notes": ["The parameters are for atoms at rest. Velocities are for the γ ray of 73 keV. The splitting has the sign of eQVzz, for the ground level's tabulated quadrupole moment Q of +751 mb (Stone, IAEA, INDC(NDS)-0833, 2021).", "By Löwdin's projections in the DFT code, Ir's d orbitals hold 8.11 electrons, and dxy + dx²−y² − (dxz + dyz)/2 − dz² is −0.10, with z along the axis of Vzz. These counts move charge from anions to cations, so they compare only between sites with like neighbours, and to about 0.03 electron. A positive imbalance makes Vzz more positive, but uneven p orbitals, which aren't counted, often outweigh it.", "The isomer shift is against Ir metal, from the density at the nucleus by a straight line that is fitted to the measured shifts of 7 sites. So few sites make the known error itself unsure, and five of them are complex ions, which we calculated in salts of our own choice."]}, "run_times": {"this_property": ["r²SCAN single point with electric field gradients (4 atoms, 13,520 k-points): 5.0 min on 4 vCPUs (Intel Xeon).", "r²SCAN single point with electric field gradients on a coarser k-mesh as a check (4 atoms, 5,184 k-points): 40 s on 4 vCPUs (Intel Xeon).", "r²SCAN single point (4 atoms, 2,890 k-points): 23 s on 4 vCPUs (AMD EPYC).", "Together these used 24 vCPU-minutes."]}}